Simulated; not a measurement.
{"formula": "NH4LiSO4", "space_group": "Pna2_1", "property": "elastic stiffness", "method": {"name": "r²SCAN, from the stresses under small strains with the atoms relaxed, at 0 K", "program": "dft", "known_error": "In our tests of r²SCAN on semiconductors and insulators without moments, the bulk modulus was typically 6% from the measured one (167 crystals), and the shear modulus 4%, mostly too high (57)."}, "notes": ["The remaining notes are on the crystal's structure and ground state.", "The gap in r²SCAN is typically 20 to 30% too narrow, by our tests."], "caution": "Some of these results are doubtful; see the notes after them.", "structure": {"cell": {"a": 8.744, "b": 9.087, "c": 5.27}, "sites": [["Li", "4a", 0.1827, 0.0876, 0], ["N", "4a", 0.0037, 0.279, 0.4853], ["H", "4a", 0.0089, 0.8229, 0.9063], ["H", "4a", 0.0305, 0.2682, 0.6732], ["H", "4a", 0.093, 0.333, 0.3957], ["H", "4a", 0.0961, 0.6615, 0.9604], ["S", "4a", 0.203, 0.919, 0.4974], ["O", "4a", 0.035, 0.9091, 0.4973], ["O", "4a", 0.2303, 0.2825, 0.8949], ["O", "4a", 0.2422, 0.4426, 0.2619], ["O", "4a", 0.2479, 0.5461, 0.8393]], "relaxed_in": "r²SCAN", "starting_structure": "a calculated one from the Materials Project"}, "values": {"bulk_modulus_GPa": null, "shear_modulus_GPa": null, "young_modulus_GPa": null, "poisson_ratio": null, "elastically_stable": null, "elastic_constants_GPa": null, "density_g_per_cm3": 1.92}, "measured": ["Measured: density 1.896 g/cm³ (II, 298 K, X-ray)."], "ground_state": {"method": "r²SCAN", "program": "dft", "energy_above_hull_meV_per_atom": 0, "magnetic_order": "none"}, "notes_on_the_results": {"notes": ["A strain of about 1% moves atoms by up to 0.26 Å, too far for the stresses to be taken as linear in it, so there are no reliable elastic constants. The crystal is very soft along that motion, or unstable. Atoms of the site O1, counting that element's sites in the structure's order, move furthest, one of them roughly along b, under the strain ε₃ = +1%, ε₆ = −1.5% (x along a and y in the plane of a and b).", "A linear fit to the stresses all the same gives, in GPa, C₁₁ = 38.3, C₁₂ = 15.4, C₁₃ = 36.5, C₂₂ = 46.9, C₂₃ = 29.4, C₃₃ = 53.5, C₄₄ = 15.7, C₅₅ = 3.5, C₆₆ = 15.5 (atoms relaxed under strains of about 1%, x along a and y in the plane of a and b). Hill's mean of those gives a bulk modulus of 30.2 GPa and a shear modulus of 8.7 GPa. These numbers may be far off, and don't count as results."]}, "run_times": {"this_property": ["r²SCAN relaxation in a fixed cell for the elastic constants, 6 runs (44 atoms, 54 k-points): from 37 s (6 steps) to 71 s (7 steps) on 16 vCPUs, summing to 5.1 min."]}}